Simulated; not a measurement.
{"formula": "Li10ZnP4S16", "space_group": "P1", "property": "effective masses", "method": {"name": "r²SCAN without spin–orbit coupling or phonons, as the bare bands' conductivity masses, averaged over each edge's carriers at 300 K", "program": "The DFT code and BoltzTraP2 26.3.1", "known_error": "In our tests against HSE06 with spin–orbit coupling, r²SCAN's mean masses were 8% off for the electrons of 12 semiconductors and 13% off for the holes of nine, which were mostly too light."}, "notes": ["A carrier's mass is the harmonic mean over directions.", "The distance to the next band is the least at one k-point, among the states within 0.1 eV of the edge.", "A density-of-states mass gives the effective density of states at 300 K, and can lie under the conductivity mass where a band isn't parabolic.", "Coordinates of k are in the reciprocal axes of the conventional cell.", "The remaining notes are on the crystal's structure and ground state.", "The gap in r²SCAN is typically 20 to 30% too narrow, by our tests."], "values": {"electron_mass_mₑ": 1.2, "electron_masses_by_direction_mₑ": {"along b": 0.64, "at 13° from c": 1.3, "at 13° from the normal to the bc plane": 6.9}, "electron_density_of_states_mass_mₑ": 2.5, "effective_density_of_conduction_states_at_300_K_per_cm3": 1e+20, "conduction_bottom_at": "near k = (0.24, 0.01, 0.04)", "distance_to_the_next_conduction_band_eV": 0.05, "hole_mass_mₑ": 2.1, "hole_masses_by_direction_mₑ": {"at 3° from the normal to the ab plane": 1.4, "at 3° from the normal to the ac plane": 2.0, "at 4° from a": 4.6}, "hole_density_of_states_mass_mₑ": 1.9, "effective_density_of_valence_states_at_300_K_per_cm3": 6.6e+19, "valence_top_at": "Γ", "distance_to_the_next_valence_band_eV": 0.07}, "structure": {"cell": {"a": 6.111, "b": 7.851, "c": 12.883, "alpha": 90.46, "beta": 90.34, "gamma": 90.16}, "sites": [["Li", "1a", 0, 0, 0], ["Li", "1a", 0.003, 0.0074, 0.5085], ["Li", "1a", 0.0069, 0.5173, 0.4992], ["Li", "1a", 0.012, 0.2605, 0.2693], ["Li", "1a", 0.0076, 0.233, 0.7641], ["Li", "1a", 0.4342, 0.9302, 0.8319], ["Li", "1a", 0.502, 0.5119, 0.1846], ["Li", "1a", 0.5077, 0.0179, 0.1819], ["Li", "1a", 0.5151, 0.7794, 0.4275], ["Li", "1a", 0.9965, 0.5163, 0.002], ["Zn", "1a", 0.5075, 0.4935, 0.6892], ["P", "1a", 0.0099, 0.7469, 0.7518], ["P", "1a", 0.5013, 0.2573, 0.438], ["P", "1a", 0.4979, 0.2733, 0.9345], ["P", "1a", 0.9992, 0.7634, 0.2559], ["S", "1a", 0.1059, 0.5463, 0.183], ["S", "1a", 0.1103, 0.9765, 0.1812], ["S", "1a", 0.1122, 0.7658, 0.4061], ["S", "1a", 0.116, 0.7526, 0.9011], ["S", "1a", 0.1204, 0.522, 0.6815], ["S", "1a", 0.15, 0.9514, 0.6829], ["S", "1a", 0.1607, 0.2609, 0.9379], ["S", "1a", 0.1659, 0.2591, 0.4416], ["S", "1a", 0.5964, 0.2484, 0.7793], ["S", "1a", 0.6062, 0.0494, 0.9965], ["S", "1a", 0.6021, 0.4901, 0.0008], ["S", "1a", 0.6092, 0.2669, 0.2877], ["S", "1a", 0.6111, 0.0563, 0.5189], ["S", "1a", 0.6094, 0.4821, 0.5114], ["S", "1a", 0.6639, 0.7658, 0.2536], ["S", "1a", 0.6771, 0.7539, 0.7247]], "relaxed_in": "r²SCAN", "starting_structure": "a calculated one from the Materials Project"}, "ground_state": {"method": "r²SCAN", "program": "dft", "energy_above_hull_meV_per_atom": 11, "magnetic_order": "none"}, "run_times": {"this_property": ["r²SCAN single point with band energies, 6 runs (31 atoms, 18 k-points): from 13 s (bands at 1 k-point) to 2.0 min (bands at 320 k-points) on 16 vCPUs, summing to 6.5 min.", "BoltzTraP2, band interpolation and Boltzmann transport (31 atoms, 12 bands, 577 irreducible k-points): 8 s on 4 vCPUs (AMD EPYC).", "Together these used 1.7 vCPU-hours."]}}